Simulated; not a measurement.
{"formula": "Sr4BiPO", "space_group": "I4mm", "property": "surface energy and band edges", "of": {"face": "(1 1 0)", "termination": "half a plane of Sr, with Sr2BiPO at 1.72 Å beneath it as cut"}, "method": {"name": "r²SCAN+rVV10 on a slab, with HSE06 for the band edges that are marked so", "program": "dft", "known_error": "In our tests on ten faces, ionisation energies were on average 0.4 eV off in HSE06 and 0.8 in r²SCAN, and up to 1.1 and 1.7 too low (MgO), and seven faces' affinities 0.3 and 0.4 eV off on average, and up to 0.9 and 1.2; the surface energy is untested."}, "notes": ["The band edges are the crystal's own, and leave out the face's states in the gap.", "The cut leaves half of one plane on each side, and a face that ends in a whole plane can have very different values.", "The cut breaks 6.8 Sr–Bi (3.50 to 3.55 Å), 6.8 Sr–P (3.23 to 3.49 Å) and 3.4 Sr–O (2.45 Å) bonds per nm², for the two new faces together.", "The slab is bare and stoichiometric. A learned potential (PET-OMat) chose its cut and starting positions, from which r²SCAN+rVV10 relaxed it, with its middle held. A reconstruction may have been missed.", "The remaining notes are on the crystal's structure and ground state.", "Without spin–orbit coupling, the gap in r²SCAN+rVV10 of a compound of Pb, Bi or Po can be far wider than the real one, as it is in PbTe and Bi₂Te₃.", "With spin–orbit coupling a gap in r²SCAN+rVV10 is usually too narrow, so it needn't be nearer the real one than the gap without."], "caution": "Some of these results are doubtful; see the notes after them.", "structure": {"cell": {"a": 4.863, "c": 17.161}, "sites": [["Sr", "2a", 0, 0, 0], ["Sr", "2a", 0, 0, 0.3554], ["Sr", "4b", 0, 0.5, 0.1578], ["Bi", "2a", 0, 0, 0.8043], ["P", "2a", 0, 0, 0.5336], ["O", "2a", 0, 0, 0.142]], "relaxed_in": "r²SCAN+rVV10", "starting_structure": "a calculated one from the Alexandria database", "slab": {"atoms": 42, "thickness_A": 20.6, "surface_cell": {"a": 6.88, "b": 9.24, "gamma": 111.8}}}, "values": {"surface_energy_J_per_m2": 0.71, "ionisation_energy_eV": 2.47, "electron_affinity_eV": 1.06, "ionisation_energy_hse06_eV": 2.53, "electron_affinity_hse06_eV": 0.86, "gap_at_face_eV": 1.17, "empty_surface_states_below_conduction_bottom_eV": 0.24, "tensile_surface_stress_averaged_over_directions_N_per_m": 0.5, "outer_atoms_move_out_from_slab_middle_A": {"Sr": -0.28}}, "ground_state": {"method": "r²SCAN+rVV10", "program": "dft", "energy_above_hull_meV_per_atom": 3, "magnetic_order": "none"}, "notes_on_the_results": {"notes": ["Those differ slightly, which adds to the error of any difference between the runs, and can by itself fail a check.", "The lowest of the face's empty states lies only 1.30 eV under the vacuum level, and so may reach well outside the face.", "The values leave out spin–orbit coupling, which takes the crystal's gap from 1.41 to 1.00 eV, and can move both band edges."]}, "run_times": {"this_property": ["The learned potential PET-OMat, first guess at the structure, which DFT may not use (7 atoms): 6 s on 4 vCPUs (AMD EPYC).", "The learned potential PET-OMat, screening and relaxations of candidate slabs, 5 runs (at most 128 atoms): from 30 s (1 face) to 2.2 min (13 faces) on 16 vCPUs, summing to 4.8 min.", "r²SCAN+rVV10 single point (21 atoms, 25 k-points, cell with vacuum): 89 s on 4 vCPUs (AMD EPYC).", "r²SCAN+rVV10 single point (21 atoms, 144 k-points, cell with vacuum): 89 s on 16 vCPUs (AMD EPYC).", "r²SCAN+rVV10 single point, 6 runs: from 9 s (7 atoms, 63 k-points) to 30 s (28 atoms, 4 k-points, cell with vacuum) on 4 vCPUs (AMD EPYC), summing to 1.7 min.", "r²SCAN+rVV10 single point, 16 runs: from 20 s (28 atoms, 9 k-points, cell with vacuum) to 6.7 min (84 atoms, 30 k-points, cell with vacuum) on 16 vCPUs, summing to 23 min.", "r²SCAN+rVV10 relaxation in a fixed cell, 5 runs (cell with vacuum, 6 steps): from 28 s (28 atoms, 6 k-points) to 2.4 min (56 atoms, 24 k-points) on 16 vCPUs (AMD EPYC), summing to 5.0 min.", "r²SCAN+rVV10 single point with band energies (42 atoms, 9 k-points, bands at 17 k-points, cell with vacuum): 81 s on 16 vCPUs (AMD EPYC).", "r²SCAN+rVV10 single point with band energies, 2 runs (7 atoms, bands at 1 k-point): 8 s (75 k-points) and 9 s (72 k-points) on 4 vCPUs (AMD EPYC).", "HSE06 single point (7 atoms, 72 k-points): 12 s on 16 vCPUs (AMD EPYC).", "HSE06 single point, 2 runs (cell with vacuum): 45 s (28 atoms, 4 k-points) and 3.4 min (35 atoms, 10 k-points) on 16 vCPUs (AMD EPYC).", "Together these used 11 vCPU-hours.", "These runs were for 6 cuts of its faces together."]}}